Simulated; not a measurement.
{"formula": "Ca2SiO4", "space_group": "I4/mmm", "property": "point defect", "of": {"defect": "Fe on Ca's site"}, "method": {"name": "HSE06 supercell at one k-point, with the atoms held where r²SCAN left them after a search in PBEsol, and corrected for its size", "program": "VASP 6.6.1, with our DFT code for the band gap and the permittivities, and pydefect 0.10.1 for the correction", "known_error": "Twelve levels of V to Ni in five semiconductors, none an oxide or halide, lay 0.2 eV too near the valence band on average and up to 0.75."}, "notes": ["Charges from +2 to −4 were calculated, in a supercell of 63 atoms whose images lie 9.5 Å apart. There, at one mean-value k-point, away from Γ, VASP relaxed 43 defect structures with PBEsol, and then, with r²SCAN, the best at each charge that the defect held. A relaxation stops, often at its first step in the second functional, once it is predicted to gain under 4 meV more in the first or 8 meV in the second, and that gain is counted. One that runs out of steps may have up to 50 meV left. The size correction (after Kumagai and Oba) uses a static permittivity of 11.7 to 16.3 by axis.", "An electron that might trap itself beside it wasn't sought. Only the nearest neighbours are listed, so longer bonds may be left out.", "The remaining notes are on the crystal's structure and ground state.", "The gap in r²SCAN is typically 20 to 30% too narrow, by our tests."], "caution": "Some of these results are doubtful; see the notes after them.", "values": {"host_band_gap_eV": 6.13, "stable_charges": [1, 0, -1, -2], "transition_levels": [{"charges": "+1/0", "above_valence_band_eV": 2.01, "below_conduction_band_eV": 4.12}, {"charges": "0/-1", "above_valence_band_eV": 4.62, "below_conduction_band_eV": 1.5}, {"charges": "-1/-2", "above_valence_band_eV": 6.11, "below_conduction_band_eV": 0.01}]}, "structure": {"cell": {"a": 3.567, "c": 11.637}, "sites": [["Ca", "4e", 0, 0, 0.3538], ["Si", "2a", 0, 0, 0], ["O", "4c", 0, 0.5, 0], ["O", "4e", 0, 0, 0.1553]], "relaxed_in": "r²SCAN", "starting_structure": "a calculated one from the Materials Project"}, "ground_state": {"method": "r²SCAN", "program": "our DFT code", "energy_above_hull_meV_per_atom": 153, "magnetic_order": "none"}, "notes_on_the_results": {"notes": ["VASP then ran HSE06 on six of the defect's structures and on the perfect cell, with the atoms held. Those are the states that were stable in r²SCAN or might become so, with any other spin that lay lowest in PBEsol but that neither of the two could hold, and the hybrid hasn't tested any other charge. The valence-band top is the perfect cell's highest level, moved by r²SCAN's step from its k-point to the true top, and the gap of 6.1 eV is HSE06's by our DFT code.", "As the Fermi level rises through the gap, the defect's charge goes from +1 to 0, then −1, then −2. (+1/0) lies 2.01 eV above the valence-band top and 4.12 eV below the conduction-band bottom. (0/−1) lies 4.62 eV above the valence-band top and 1.50 eV below the conduction-band bottom. (−1/−2) lies 6.11 eV above the valence-band top and 0.01 eV below the conduction-band bottom.", "Counting from the valence-band top, the study from r²SCAN's energies, in the same gap, has (+2/+1) at 0.60 eV; (+1/0) at 2.40 eV; (0/−1) at 4.40 eV; (−1/−2) at 5.73 eV.", "At a charge of 0, with four unpaired electrons and 94% of the atoms' spin on one Fe, it has 4 O at 1.96 to 2.20 Å, where Ca had 9 O at 2.31 to 2.52 Å (of which 5 O are now 2.67 to 3.01 Å away), and lies 0.5 Å off the site. At a charge of −1, with three unpaired electrons and 96% of the atoms' spin on one Fe, it has 4 O at 2.07 to 2.23 Å, where Ca had 9 O at 2.31 to 2.52 Å (of which 5 O are now 2.83 to 3.18 Å away), and lies 0.7 Å off the site. At a charge of +1, with five unpaired electrons and 85% of the atoms' spin on one Fe, it has 6 O at 1.84 to 2.26 Å, where Ca had 9 O at 2.31 to 2.52 Å (of which 3 O are now 2.82 to 2.96 Å away), and lies 0.4 Å off the site. At a charge of −2, with two unpaired electrons and 89% of the atoms' spin on one Fe, it has 2 O at 1.85 to 2.02 Å, where Ca had 9 O at 2.31 to 2.52 Å (of which 7 O are now 2.79 to 3.45 Å away), and lies 1.1 Å off the site.", "In HSE06 some of the charge is in a band at a charge of −4, so that state is left out.", "Where Fe has a partly filled d or f shell, its levels are less sure, since its structures and spins come from semilocal functionals, and a hybrid too can misplace such a shell. That near the conduction-band bottom, and at so high a charge, (−1/−2) may not lie in the gap at all, given the error of the correction for the cell's size.", "HSE06 often makes so wide a gap too narrow, by a few tenths of an eV or, in the widest, by over 2 eV, so levels may lie further from one edge or both than is given, and one just inside the true gap may be missed.", "The remaining notes are on the crystal's structure and ground state.", "The crystal lies 153 meV per atom above another structure of this formula, a measured one (COD 9014595) in space group Pnma."]}, "run_times": {"this_property": ["Our DFT code, r²SCAN single point (7 atoms, 147 k-points): 5 s on 4 vCPUs (AMD EPYC).", "Our DFT code, HSE06 single point with band energies (7 atoms, 64 k-points, bands at 2 k-points): 86 s on 16 vCPUs (AMD EPYC).", "Our DFT code, r²SCAN single point with band energies (7 atoms, 243 k-points, bands at 4 k-points): 5 s on 4 vCPUs (AMD EPYC).", "Our DFT code, r²SCAN DFPT Γ-point phonons, permittivity and Born charges with their ground state (7 atoms, 147 k-points, further k-points of its own for the field's response): 17 s on 4 vCPUs (AMD EPYC).", "pydefect, finite-size charge corrections, 49 runs: 1 to 3 s each on 4 vCPUs, summing to 1.7 min.", "Its runs, timed or not, include those on the perfect crystal, and the semilocal search for the defect's structures."]}}